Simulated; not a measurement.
{"formula": "RbAuSe", "space_group": "Pmma", "property": "electric field gradients and quadrupole couplings", "method": {"name": "r²SCAN+rVV10", "program": "dft", "known_error": "These runs use's own PAW data, which differ from the ground state's."}, "notes": ["The gradients are for atoms at rest. Vzz is the tensor's principal value of largest size. A coupling is the size of eQVzz/h, for the isotope's tabulated quadrupole moment Q (Stone, IAEA, INDC(NDS)-0833, 2021).", "Spin–orbit coupling is left out, which can move the gradients at and beside Au. In our tests it moved some heavy elements' by next to nothing, and Bi's in Bi₂Se₃ by over half.", "The remaining notes are on the crystal's structure and ground state.", "The gap in r²SCAN+rVV10 is typically 20 to 30% too narrow, by our tests.", "With spin–orbit coupling a gap in r²SCAN+rVV10 is usually too narrow, so it needn't be nearer the real one than the gap without."], "structure": {"cell": {"a": 5.745, "b": 4.733, "c": 6.86}, "sites": [["Rb", "2e", 0.25, 0, 0.3145], ["Au", "2b", 0, 0.5, 0], ["Se", "2f", 0.25, 0.5, 0.7087]], "relaxed_in": "r²SCAN+rVV10", "starting_structure": "a calculated one from the Alexandria database"}, "values": {"sites": {"Rb": {"Vzz_1e21_V_per_m2": -2.29, "asymmetry": 0.23, "isotope": "87Rb", "quadrupole_coupling_size_MHz": 7.41, "highest_NQR_line_MHz": 3.74}, "Au": {"Vzz_1e21_V_per_m2": -43.6, "asymmetry": 0.42, "Vzz_axis": "towards a neighbouring Se", "isotope": "197Au", "quadrupole_coupling_size_MHz": 577, "highest_NQR_line_MHz": 297}, "Se": {"Vzz_1e21_V_per_m2": -26.0, "asymmetry": 0.5}}}, "ground_state": {"method": "r²SCAN+rVV10", "program": "dft", "energy_above_hull_meV_per_atom": 5, "magnetic_order": "none"}, "notes_on_the_results": {"notes": ["By Löwdin's projections in the DFT code, Au's d orbitals hold 9.74 electrons, and dxy + dx²−y² − (dxz + dyz)/2 − dz² is +0.20, with z along the axis of Vzz. These counts move charge from anions to cations, so they compare only between sites with like neighbours, and to about 0.03 electron. A positive imbalance makes Vzz more positive, but uneven p orbitals, which aren't counted, often outweigh it.", "The gradient at Au is less sure than the known error says. Those of linear gold(I) were 11 to 38% too small, and those of square-planar gold(III) up to 1.9 mm/s off, most of all where the measured one is near zero.", "The remaining notes are on the crystal's structure and ground state.", "The crystal lies 5 meV per atom above another structure of this formula, a measured one (COD 8103428) in space group Cmcm."]}, "run_times": {"this_property": ["r²SCAN+rVV10 single point with electric field gradients (6 atoms, 200 k-points): 12 s on 4 vCPUs (Intel Xeon).", "r²SCAN+rVV10 single point (6 atoms, 200 k-points): 27 s on 4 vCPUs (Intel Xeon).", "Together these used 2.6 vCPU-minutes."]}}